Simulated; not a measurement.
{"material": "amorphous Sb₂₁Ge₁₆Se₄₀S₂₃", "nominal_atomic_percent": {"Ge": 16.0, "S": 23.0, "Sb": 21.0, "Se": 40.0}, "how_its_cells_were_made": "A learned potential (a NEP) cooled 6 melts of about 100 atoms (starting temperature 1200 K) at 0.7 K/ps, under 0.3 GPa, and another, PET-MAD, annealed them. VASP, in r²SCAN+rVV10 without spin, then relaxed each glass's atoms and volume at 0 K. The melts were cooled under a load, which was chosen to bring six trial glasses near their measured densities. So fast a quench leaves more disorder than a real glass has, and the composition may really crystallise or unmix.", "cell": "Number 5 of 6. One cell's values scatter about the glass's.", "atoms_in_the_cell": {"Ge": 16, "S": 22, "Sb": 20, "Se": 39}, "structure": {"method": "A learned potential's quench, last relaxed in r²SCAN+rVV10 by our DFT code.", "cubic_cell_side_angstrom": 14.313, "positions_angstrom": {"Ge": [[11.34, 13.52, 10.95], [7.06, 6.34, 12.77], [6.43, 9.48, 7.92], [9.47, 2.45, 2.66], [9.69, 0.02, 5.4], [12.9, 4.34, 11.46], [1.01, 3.0, 9.31], [11.56, 10.39, 10.98], [6.22, 1.69, 10.07], [8.12, 8.89, 10.38], [3.75, 13.92, 11.76], [3.66, 11.46, 2.11], [3.4, 6.98, 13.07], [0.1, 0.81, 11.96], [6.48, 2.46, 2.27], [4.18, 3.97, 7.45]], "S": [[4.02, 1.42, 10.49], [10.42, 0.83, 9.76], [12.55, 14.19, 12.73], [1.93, 2.63, 3.57], [5.9, 11.62, 2.07], [11.05, 3.55, 12.42], [12.48, 9.45, 12.96], [7.8, 3.24, 3.94], [8.17, 1.84, 0.93], [3.6, 12.03, 10.62], [4.81, 3.54, 5.36], [8.36, 5.74, 11.09], [9.42, 1.93, 6.55], [0.72, 0.84, 9.82], [8.98, 7.12, 3.71], [7.57, 10.81, 9.35], [10.25, 8.45, 10.7], [1.85, 12.4, 7.09], [9.99, 10.97, 3.85], [10.89, 12.98, 6.63], [4.93, 5.59, 12.09], [1.93, 5.53, 13.93]], "Sb": [[9.39, 3.54, 10.59], [2.3, 14.14, 5.34], [4.08, 12.3, 8.17], [0.7, 7.16, 10.06], [11.94, 5.35, 4.19], [5.82, 11.64, 13.93], [14.2, 10.68, 14.09], [3.51, 5.58, 4.79], [2.94, 3.62, 12.78], [11.55, 9.19, 4.58], [10.34, 11.12, 1.41], [0.69, 9.08, 6.7], [3.22, 1.66, 1.69], [8.02, 8.1, 1.69], [12.06, 0.4, 7.92], [11.61, 7.03, 7.8], [2.43, 7.78, 2.18], [13.89, 1.84, 3.33], [7.26, 7.06, 5.44], [7.01, 1.35, 6.55]], "Se": [[10.94, 4.15, 2.04], [7.49, 13.55, 5.1], [2.11, 2.75, 7.23], [14.05, 9.41, 9.17], [4.5, 7.97, 0.57], [6.08, 3.77, 8.89], [3.27, 11.18, 14.1], [0.12, 3.0, 12.92], [9.86, 12.01, 11.92], [0.29, 8.34, 0.93], [7.06, 7.4, 8.86], [2.38, 8.5, 11.58], [13.17, 6.62, 11.89], [10.39, 8.56, 0.82], [4.07, 9.74, 8.14], [13.59, 10.68, 5.3], [7.62, 2.15, 11.93], [1.79, 14.01, 13.15], [13.83, 6.77, 6.4], [5.19, 0.63, 2.99], [2.46, 4.54, 10.38], [10.73, 0.52, 3.32], [5.48, 14.19, 13.36], [2.17, 13.2, 2.77], [6.87, 8.7, 12.46], [5.44, 6.78, 3.61], [13.14, 3.33, 5.26], [7.04, 14.26, 8.76], [10.53, 9.18, 6.96], [4.8, 3.85, 1.39], [13.11, 3.87, 9.12], [14.07, 14.26, 5.14], [12.81, 12.59, 9.33], [10.36, 5.28, 6.27], [3.79, 6.3, 7.33], [6.98, 9.66, 5.64], [3.02, 9.81, 3.65], [7.91, 5.73, 0.54], [12.83, 11.72, 1.73]]}}, "density": {"method": "The volume that VASP's r²SCAN+rVV10 gave after the learned potential's quench.", "known_error": "It was about 4% under the measured density in 32 chalcogenide glasses and films.", "g_per_cm3": 4.18}, "thermal_conductivity": {"method": "Calculated by the harmonic theory of Allen and Feldman, in r²SCAN+rVV10 without spin, by our plane-wave PAW DFT code. That relaxed the cell's atoms again at its volume, to 0.003 eV/Å, and found its force constants by perturbation theory, at 300 eV and Γ. They were interpolated to 4×4×4 wavevectors, with the long-ranged forces of the Born charges. A mode's diffusivity sums its couplings to the others by the heat flux, and we gave that sum's delta function a Gaussian's standard deviation of 0.44 meV, which is four spacings of the lower half of the modes. The modes have Bose–Einstein statistics, and the structure is frozen at every temperature. Anharmonicity, the long free paths of sound waves, any electrons' heat and a film's interfaces are left out.", "known_error": "It usually reads low, and it failed its check on changes. For about 35 chalcogenide glasses and films at room temperature, it gave a median of about 0.75 of the measured value, and 0.6 to 1.15 for eight in ten. Most bulk selenides read about 0.7, as did Ge₂Sb₂Te₅, the best-measured film, while one laboratory's films and two Te-rich glasses mostly read high. It followed the changes among bulk Ge–Ga–Se glasses, but among like tellurides it did worse than assuming none. Other temperatures are unchecked, and many such glasses soften or crystallise below 600 K.", "at_300_k_w_per_m_k": 0.144, "along_x_y_and_z_at_300_k_w_per_m_k": [0.169, 0.135, 0.129], "by_temperature_w_per_m_k": {"100 K": 0.128, "150 K": 0.137, "200 K": 0.141, "250 K": 0.143, "300 K": 0.144, "400 K": 0.146, "500 K": 0.146, "600 K": 0.147}}, "dielectric_response": {"method": "Perturbation theory in r²SCAN+rVV10 by our DFT code, on one shifted k-point, with the ions' part from the harmonic modes at Γ. One soft mode can dominate that part in a cell.", "known_error": "These weren't checked against measurements, and defect levels in a quenched cell's gap can inflate them. In 99 chalcogenide cells the electronic constant was a median 6% above that of a method in VASP, and the static one 9%.", "electronic_dielectric_constant": 7.13, "static_dielectric_constant": 12.7, "mean_born_charges_e": {"Ge": 2.65, "S": -1.74, "Sb": 2.45, "Se": -1.36}}, "run_times": ["r²SCAN+rVV10 relaxation, perturbation theory with a field and Allen–Feldman sums in our DFT code (97 atoms): 893 s on 16 vCPUs (AMD EPYC)."]}